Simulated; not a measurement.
{"series": "CH3OH*, on the clean faces of conductors", "what_changes": "the face", "about": "These values are gathered from the members' own records, and the series may have further members that aren't given here. A pair of members is compared in the methods that have both. The methods disagree on it if two put it in opposite orders, each by more than any stated margin, and it's otherwise too close to tell if one is within that margin. Signs are counted likewise. A percentage is null where the mean size is within the margin. Agreement between methods doesn't show that they're right.", "quantities": [{"quantity": "the energy of CH3OH(g) → CH3OH*, in eV", "methods_and_checks": ["Plane-wave PAW DFT. rev-vdW-DF2 made the structures and vibrations, from starts that learned potentials proposed, and r²SCAN+rVV10, optB88-vdW and RPBE are single points on those structures. optB88-vdW is close kin to rev-vdW-DF2, so their agreement shows little, and RPBE has no dispersion, so it binds large fragments too weakly. A star marks what is adsorbed. Each fragment is alone in its cell on a clean face, where a film that grows is crowded and rough. Energies are electronic, with no zero-point energy unless they say so. Against 9 binding energies of H, O and small molecules on Ru, Rh and Ir, derived from measurements, the mean absolute error was 0.33 eV (29% of the mean size) in rev-vdW-DF2, 0.49 (43%) in r²SCAN+rVV10, 0.33 (29%) in optB88-vdW and 0.29 (25%) in RPBE. In rev-vdW-DF2, all of them were too strong. RPBE's error is mostly that of NH₃ and two alkanes, which it binds too weakly or not at all. In rev-vdW-DF2, 7 differences between them of over 0.2 eV (0.61 on average) were 25% off, and 100% had the right sign. So rev-vdW-DF2 missed our pass mark (0.2 eV and 25%, with differences under 50% off and 85% right in sign). Trends between faces are barely tested. No measured case had a halogen, a precursor or a large ligand, or was on Mo or a compound."], "members": [{"member": "Al₃Sc(111)", "rev-vdW-DF2": -0.9, "r²SCAN+rVV10": -0.98, "optB88-vdW": -0.93, "RPBE": -0.41}, {"member": "Al₃Ta(110)", "rev-vdW-DF2": -0.74, "r²SCAN+rVV10": -0.83, "optB88-vdW": -0.76, "RPBE": -0.29}, {"member": "Al₃Ti(110)", "rev-vdW-DF2": -0.69, "r²SCAN+rVV10": -0.77, "optB88-vdW": -0.71, "RPBE": -0.25}, {"member": "C49-TiSi₂(021)", "rev-vdW-DF2": -0.51, "r²SCAN+rVV10": -0.57, "optB88-vdW": -0.52, "RPBE": -0.06}, {"member": "C54-TiSi₂(111)", "rev-vdW-DF2": -0.48, "r²SCAN+rVV10": -0.56, "optB88-vdW": -0.51, "RPBE": 0.09}, {"member": "C54-TiSi₂(131)", "rev-vdW-DF2": -1.32, "r²SCAN+rVV10": -1.44, "optB88-vdW": -1.36, "RPBE": -0.77}, {"member": "Co(0001)", "rev-vdW-DF2": -0.57, "r²SCAN+rVV10": -0.7, "optB88-vdW": -0.61, "RPBE": 0.0}, {"member": "CoAl(110)", "rev-vdW-DF2": -0.62, "r²SCAN+rVV10": -0.65, "optB88-vdW": -0.66, "RPBE": -0.12}, {"member": "CoSi(100)", "rev-vdW-DF2": -0.83, "r²SCAN+rVV10": -0.99, "optB88-vdW": -0.85, "RPBE": -0.27}, {"member": "CoSi₂(110)", "rev-vdW-DF2": -0.66, "r²SCAN+rVV10": -0.79, "optB88-vdW": -0.72, "RPBE": -0.18}, {"member": "CoSi₂(111)", "rev-vdW-DF2": -0.56, "r²SCAN+rVV10": -0.7, "optB88-vdW": -0.56, "RPBE": -0.05}, {"member": "CsCl-type RuSi(110)", "rev-vdW-DF2": -0.59, "r²SCAN+rVV10": -0.71, "optB88-vdW": -0.61, "RPBE": -0.02}, {"member": "D0₂₃-ZrAl₃(110)", "rev-vdW-DF2": -0.79, "r²SCAN+rVV10": -0.87, "optB88-vdW": -0.81, "RPBE": -0.34}, {"member": "HfN(100)", "rev-vdW-DF2": -0.9, "r²SCAN+rVV10": -1.04, "optB88-vdW": -0.96, "RPBE": -0.3}, {"member": "HfSi(210)", "rev-vdW-DF2": -1.16, "r²SCAN+rVV10": -1.28, "optB88-vdW": -1.2, "RPBE": -0.61}, {"member": "Ir(100)", "rev-vdW-DF2": -0.76, "r²SCAN+rVV10": -0.93, "optB88-vdW": -0.78, "RPBE": -0.13}, {"member": "Ir(111)", "rev-vdW-DF2": -0.71, "r²SCAN+rVV10": -0.9, "optB88-vdW": -0.73, "RPBE": -0.04}, {"member": "Ir(211)", "rev-vdW-DF2": -0.92, "r²SCAN+rVV10": -1.11, "optB88-vdW": -0.93, "RPBE": -0.27}, {"member": "IrAl(110)", "rev-vdW-DF2": -0.78, "r²SCAN+rVV10": -0.87, "optB88-vdW": -0.83, "RPBE": -0.25}, {"member": "IrSi(011)", "rev-vdW-DF2": -0.98, "r²SCAN+rVV10": -1.19, "optB88-vdW": -0.95, "RPBE": -0.39}, {"member": "MnP-type RhSi(011)", "rev-vdW-DF2": -0.9, "r²SCAN+rVV10": -1.04, "optB88-vdW": -0.91, "RPBE": -0.32}, {"member": "Mo(110)", "rev-vdW-DF2": -0.84, "r²SCAN+rVV10": -0.96, "optB88-vdW": -0.87, "RPBE": -0.27}, {"member": "Mo(111)", "rev-vdW-DF2": -0.91, "r²SCAN+rVV10": -1.03, "optB88-vdW": -0.93, "RPBE": -0.39}, {"member": "Mo(321)", "rev-vdW-DF2": -1.04, "r²SCAN+rVV10": -1.2, "optB88-vdW": -1.05, "RPBE": -0.45}, {"member": "Mo₃Si(110)", "rev-vdW-DF2": -0.75, "r²SCAN+rVV10": -0.84, "optB88-vdW": -0.78, "RPBE": -0.15}, {"member": "Mo₅Si₃(110)", "rev-vdW-DF2": -0.63, "r²SCAN+rVV10": -0.77, "optB88-vdW": -0.67, "RPBE": 0.06}, {"member": "NbSi₂(10-12)", "rev-vdW-DF2": -0.61, "r²SCAN+rVV10": -0.69, "optB88-vdW": -0.63, "RPBE": -0.07}, {"member": "Ni(111)", "rev-vdW-DF2": -0.58, "r²SCAN+rVV10": -0.75, "optB88-vdW": -0.63, "RPBE": 0.0}, {"member": "NiAl(100)", "rev-vdW-DF2": -1.03, "r²SCAN+rVV10": -1.16, "optB88-vdW": -1.06, "RPBE": -0.52}, {"member": "NiAl(110)", "rev-vdW-DF2": -0.72, "r²SCAN+rVV10": -0.82, "optB88-vdW": -0.75, "RPBE": -0.21}, {"member": "NiSi(010)", "rev-vdW-DF2": -0.86, "r²SCAN+rVV10": -1.05, "optB88-vdW": -0.86, "RPBE": -0.22}, {"member": "NiSi(111)", "rev-vdW-DF2": -0.84, "r²SCAN+rVV10": -1.04, "optB88-vdW": -0.84, "RPBE": -0.24}, {"member": "NiSi₂(111)", "rev-vdW-DF2": -0.48, "r²SCAN+rVV10": -0.6, "optB88-vdW": -0.49, "RPBE": 0.02}, {"member": "Ni₂Al₃(10-11)", "rev-vdW-DF2": -0.93, "r²SCAN+rVV10": -1.03, "optB88-vdW": -0.96, "RPBE": -0.46}, {"member": "Pt(111)", "rev-vdW-DF2": -0.57, "r²SCAN+rVV10": -0.74, "optB88-vdW": -0.61, "RPBE": 0.06}, {"member": "PtSi(011)", "rev-vdW-DF2": -0.81, "r²SCAN+rVV10": -1.03, "optB88-vdW": -0.81, "RPBE": -0.25}, {"member": "Rh(100)", "rev-vdW-DF2": -0.67, "r²SCAN+rVV10": -0.83, "optB88-vdW": -0.71, "RPBE": -0.08}, {"member": "Rh(111)", "rev-vdW-DF2": -0.66, "r²SCAN+rVV10": -0.82, "optB88-vdW": -0.7, "RPBE": -0.03}, {"member": "Rh(211)", "rev-vdW-DF2": -0.82, "r²SCAN+rVV10": -0.98, "optB88-vdW": -0.85, "RPBE": -0.2}, {"member": "RhAl(110)", "rev-vdW-DF2": -0.7, "r²SCAN+rVV10": -0.78, "optB88-vdW": -0.75, "RPBE": -0.17}, {"member": "Ru(0001)", "rev-vdW-DF2": -0.76, "r²SCAN+rVV10": -0.92, "optB88-vdW": -0.78, "RPBE": -0.12}, {"member": "Ru(10-11)", "rev-vdW-DF2": -0.82, "r²SCAN+rVV10": -0.97, "optB88-vdW": -0.85, "RPBE": -0.23}, {"member": "Ru(10-15)", "rev-vdW-DF2": -1.02, "r²SCAN+rVV10": -1.19, "optB88-vdW": -1.04, "RPBE": -0.41}, {"member": "RuAl(100)", "rev-vdW-DF2": -0.77, "r²SCAN+rVV10": -0.85, "optB88-vdW": -0.8, "RPBE": -0.3}, {"member": "RuAl(110)", "rev-vdW-DF2": -0.7, "r²SCAN+rVV10": -0.82, "optB88-vdW": -0.72, "RPBE": -0.16}, {"member": "ScSi(010)", "rev-vdW-DF2": -0.95, "r²SCAN+rVV10": -1.02, "optB88-vdW": -1.0, "RPBE": -0.49}, {"member": "TaSi₂(10-12)", "rev-vdW-DF2": -0.59, "r²SCAN+rVV10": -0.68, "optB88-vdW": -0.62, "RPBE": -0.04}, {"member": "TiN(100)", "rev-vdW-DF2": -0.73, "r²SCAN+rVV10": -0.84, "optB88-vdW": -0.79, "RPBE": -0.14}, {"member": "Ti₅Si₃(0001)", "note": "It has no spin in r²SCAN+rVV10, which would make the slab a stronger magnet. Its energy includes rev-vdW-DF2's change with spin less the clean slab's, of -0.01 eV. It had the program's warning on its electronic state: unconfirmed state.", "rev-vdW-DF2": -1.08, "r²SCAN+rVV10": -1.19, "optB88-vdW": -1.1, "RPBE": -0.51}, {"member": "W(110)", "rev-vdW-DF2": -0.9, "r²SCAN+rVV10": -1.05, "optB88-vdW": -0.92, "RPBE": -0.32}, {"member": "ZrSi₂(021)", "rev-vdW-DF2": -0.74, "r²SCAN+rVV10": -0.8, "optB88-vdW": -0.77, "RPBE": -0.19}, {"member": "hexagonal MoSi₂(10-11)", "rev-vdW-DF2": -0.63, "r²SCAN+rVV10": -0.73, "optB88-vdW": -0.63, "RPBE": -0.04}, {"member": "tetragonal MoSi₂(110)", "rev-vdW-DF2": -0.88, "r²SCAN+rVV10": -0.96, "optB88-vdW": -0.9, "RPBE": -0.28}, {"member": "tetragonal MoSi₂(112)", "rev-vdW-DF2": -0.7, "r²SCAN+rVV10": -0.83, "optB88-vdW": -0.7, "RPBE": -0.2}, {"member": "tetragonal WSi₂(112)", "rev-vdW-DF2": -0.72, "r²SCAN+rVV10": -0.87, "optB88-vdW": -0.72, "RPBE": -0.21}, {"member": "β-Mo₂N(001)", "rev-vdW-DF2": -0.99, "r²SCAN+rVV10": -1.1, "optB88-vdW": -1.02, "RPBE": -0.33}, {"member": "γ-TiAl(110)", "rev-vdW-DF2": -0.71, "r²SCAN+rVV10": -0.8, "optB88-vdW": -0.74, "RPBE": -0.3}, {"member": "δ-Ni₂Si(100)", "rev-vdW-DF2": -0.84, "r²SCAN+rVV10": -1.0, "optB88-vdW": -0.86, "RPBE": -0.33}, {"member": "ε-TaN(10-11)", "rev-vdW-DF2": -1.49, "r²SCAN+rVV10": -1.66, "optB88-vdW": -1.54, "RPBE": -0.86}, {"member": "η₂-CuAl(001)", "rev-vdW-DF2": -0.98, "r²SCAN+rVV10": -1.09, "optB88-vdW": -1.02, "RPBE": -0.45}, {"member": "θ-CuAl₂(001)", "rev-vdW-DF2": -0.8, "r²SCAN+rVV10": -0.9, "optB88-vdW": -0.83, "RPBE": -0.33}, {"member": "θ-CuAl₂(101)", "rev-vdW-DF2": -0.74, "r²SCAN+rVV10": -0.84, "optB88-vdW": -0.74, "RPBE": -0.25}], "agreement": {"margin": 0.05, "all methods but RPBE": {"on_each_member's_sign": {"agree": 62, "disagree": 0}, "on_each_pair's_order": {"agree": 1414, "disagree": 9, "too_close_to_tell": 468}}, "all methods": {"on_each_member's_sign": {"agree": 50, "disagree": 3, "too_close_to_tell": 9}, "on_each_pair's_order": {"agree": 1229, "disagree": 110, "too_close_to_tell": 552}}, "r²SCAN+rVV10 against rev-vdW-DF2": {"on_each_member's_sign": {"agree": 62, "disagree": 0}, "on_each_pair's_order": {"agree": 1449, "disagree": 2, "too_close_to_tell": 440}, "mean_difference": -0.126, "mean_absolute_difference_as_percent_of_the_mean_size": 15.8, "mean_absolute_difference_in_changes_between_members_as_percent_of_their_mean_size": 22.8}, "optB88-vdW against rev-vdW-DF2": {"on_each_member's_sign": {"agree": 62, "disagree": 0}, "on_each_pair's_order": {"agree": 1520, "disagree": 0, "too_close_to_tell": 371}, "mean_difference": -0.0255, "mean_absolute_difference_as_percent_of_the_mean_size": 3.3, "mean_absolute_difference_in_changes_between_members_as_percent_of_their_mean_size": 9.4}, "RPBE against rev-vdW-DF2": {"on_each_member's_sign": {"agree": 50, "disagree": 3, "too_close_to_tell": 9}, "on_each_pair's_order": {"agree": 1349, "disagree": 32, "too_close_to_tell": 510}, "mean_difference": 0.554, "mean_absolute_difference_as_percent_of_the_mean_size": 69.5, "mean_absolute_difference_in_changes_between_members_as_percent_of_their_mean_size": 35.6}}}]}